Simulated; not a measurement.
{"formula": "PdCu14As", "space_group": "Amm2", "property": "orbital make-up of the electronic states", "method": {"name": "r²SCAN, with Löwdin's projections of the states", "program": "our DFT code", "known_error": "In our tests on 61 crystals, our DFT code and VASP agreed within 0.05 eV on a centre and 1 point on a share nine times in ten, but another choice of orbitals often changes a share by 10 to 60% of itself, and typically moves a centre by 0.1 eV, or by 0.3 for an early metal's d and 0.7 for a metal's p."}, "notes": ["Our DFT code projects the states on free atoms' orbitals, made orthogonal by Löwdin's method, and our own script averages over energy, so counts and shares are approximate.", "A shell's centre is the mean energy of the middle 80% of its filled states, over all its element's atoms, and its marks are the means around their 10% and 90% points. Its count includes its share of the bonds, so a formally empty shell has one too.", "Energies are from the Fermi level, and states are counted down to −12 eV, or −17 for As 4s and As 4p. A shell may have gaps between its marks, so its centre is a mean and needn't be a level. Weight in a distant band can pull a mark far out, and the centre too.", "Densities of states are of both spins, and are converged to about 5%, except beside narrow peaks and in dips. Those at the Fermi level are averaged over about 0.1 eV, so beside a steep edge they take in its tail."], "caution": "Some of these results are doubtful; see the notes after them.", "structure": {"cell": {"a": 8.405, "b": 5.108, "c": 8.942}, "sites": [["Pd", "2a", 0, 0, 0], ["Cu", "2b", 0.5, 0, 0.1737], ["Cu", "2b", 0.5, 0, 0.6723], ["Cu", "4c", 0.2526, 0, 0.336], ["Cu", "4c", 0.2583, 0, 0.836], ["Cu", "4d", 0, 0.249, 0.7497], ["Cu", "4e", 0.5, 0.2481, 0.4222], ["Cu", "8f", 0.259, 0.2497, 0.0895], ["As", "2a", 0, 0, 0.4994]], "relaxed_in": "r²SCAN", "starting_structure": "a calculated one from the Alexandria database"}, "values": {"filled_shells": {"Pd 4d": {"electrons_per_atom": 9.4, "centre_eV": -3.58, "lower_mark_eV": -5.7, "upper_mark_eV": -1.4}, "Cu 3d": {"electrons_per_atom": 9.8, "centre_eV": -2.99, "lower_mark_eV": -4.6, "upper_mark_eV": -1.8}, "As 4s": {"electrons_per_atom": 1.7, "centre_eV": -11.82, "lower_mark_eV": -13.3, "upper_mark_eV": -2.7}, "As 4p": {"electrons_per_atom": 3.9, "centre_eV": -5.08, "lower_mark_eV": -7.6, "upper_mark_eV": -0.8}}, "states_at_the_fermi_level_per_eV_per_atom": 0.36, "mean_states_per_eV_per_atom_in_ranges_from_the_fermi_level": {"−1.5 to 0 eV": 0.4, "−0.3 to 0 eV": 0.32, "0 to 0.3 eV": 0.32, "0 to 1.5 eV": 0.27}, "shares_at_the_fermi_level_percent": {"Cu 3d": 29, "As 4p": 9, "Pd 4d": 5, "As 4s": 1, "the rest": 56}, "states_at_the_fermi_level_per_eV_per_atom_of_its_element": {"Pd 4d": 0.28, "Cu 3d": 0.12, "As 4s": 0.083, "As 4p": 0.53}}, "ground_state": {"method": "r²SCAN", "program": "our DFT code", "energy_above_hull_meV_per_atom": 43, "magnetic_order": "none"}, "notes_on_the_results": {"notes": ["Within 1.5 eV of the Fermi level the density of states, per eV and atom and averaged over about 0.1 eV, is highest (0.99) at the lower end of that range. Within 1.5 eV of the Fermi level it is lowest (0.23) at +1.45 eV.", "The rest of the states lies in shells that aren't named, such as most elements' outer s, or in no orbital, as between the atoms. At the Fermi level it is so large that the named shells are a poor description. Most metals' empty p shells aren't projected on, so their neighbours' counts and shares take in part of that weight."]}, "run_times": {"this_property": ["Our DFT code, r²SCAN single point with density of states (16 atoms, 320 k-points, 1,800-point k-mesh for the density of states): 4.6 min on 16 vCPUs (Intel Xeon)."]}}